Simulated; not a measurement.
{"formula": "LiBC4N4", "space_group": "P-43m", "property": "band gap under pressure", "method": {"name": "r²SCAN, from cells of slightly less and more volume with the shape and atoms relaxed, at 0 K", "program": "dft", "known_error": "In our tests of r²SCAN on nine mostly stiff crystals without moments, the gap's dE/d ln V was on average 1.0 eV from the measured one and its dE/dP 7 meV per GPa, though a soft crystal's error per GPa can be many times that."}, "notes": ["The remaining notes are on the crystal's structure and ground state.", "The gap in r²SCAN is typically 20 to 30% too narrow, by our tests."], "caution": "Some of these results are doubtful; see the notes after them.", "values": {"gap_slope_with_pressure_meV_per_GPa": -28.4, "gap_slope_with_log_volume_eV": 0.86, "least_direct_gap_slope_with_log_volume_eV": 0.32, "hydrostatic_bulk_modulus_GPa": 30.2}, "structure": {"cell": {"a": 5.491}, "sites": [["Li", "1a", 0, 0, 0], ["B", "1b", 0.5, 0.5, 0.5], ["C", "4e", 0.3334, 0.3334, 0.3334], ["N", "4e", 0.2125, 0.2125, 0.2125]], "relaxed_in": "r²SCAN", "starting_structure": "a measured one from the Crystallography Open Database"}, "ground_state": {"method": "r²SCAN", "program": "dft", "energy_above_hull_meV_per_atom": 442, "band_gap_eV": 6.87, "magnetic_order": "none"}, "notes_on_the_results": {"notes": ["With 2% less and more volume (steps of 0.02 in ln V), and the shape and atoms relaxed, the pressure changes by +0.64 and −0.56 GPa, which is a bulk modulus of 30.2 GPa.", "The r²SCAN gap changes by −17 meV when squeezed and by +17 meV when stretched, so dE/d ln V is 0.86 eV and dE/dP is −28.4 meV per GPa.", "The least direct gap changes by −6 meV when squeezed and by +7 meV when stretched, so its dE/d ln V is 0.32 eV and its dE/dP is −10.7 meV per GPa.", "A slope of under 1 eV in the volume is within the method's error, so even its sign is unsure."]}, "run_times": {"this_property": ["r²SCAN relaxation in a fixed cell, 3 runs (10 atoms, 256 k-points): from 10 s (2 steps) to 18 s (4 steps) on 4 vCPUs (Intel Xeon), summing to 43 s.", "r²SCAN single point with band energies, 3 runs (10 atoms, 54 k-points, bands at 19 k-points): 8 to 10 s each on 4 vCPUs (Intel Xeon), summing to 26 s.", "Together these used 4.6 vCPU-minutes."]}}